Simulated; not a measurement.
{"step": "Ir(CH2CHCH2)3* → Ir(CH2CHCH2)2(CH2CCH2)* + H*", "covered_by": "O*, 12 in the cell, or 7.4 a nm²", "face": "Ir(111)", "about": "Part of a network of reactions for the thermal atomic layer deposition of Ir on itself. The slab was cut from the crystal at rev-vdW-DF2's lattice (a = 3.859 Å), and is 11.1 Å thick, with its lowest 67% of atoms held. In rev-vdW-DF2's tests of this slab with Cl, CO and an adatom, a finer k-mesh than the energies' moved an energy of adsorption by up to 0.02 eV (1.0%), a wider cell (where the site was the same) by 0.05 eV (2.3%), and more held layers by 0.06 eV (2.9%), where the percentages are of those energies' mean size.", "method": "Plane-wave PAW DFT in our DFT code. rev-vdW-DF2 made the structures and vibrations, from starts that learned potentials proposed, and r²SCAN+rVV10, optB88-vdW and RPBE are single points on those structures. optB88-vdW is close kin to rev-vdW-DF2, so their agreement shows little. RPBE has no dispersion, so it binds large fragments too weakly, to the slab and to each other. A star marks what is adsorbed. Energies are electronic, with no zero-point energy unless they say so. PET-MAD ran with D3 dispersion. The slab is Ir150, with its lowest 100 atoms held, in a cell of 1.61 nm² by 32.5 Å, with a dipole correction. Its k-mesh is 2×2 shifted for structures and 3×3 shifted for energies, which are extrapolated from a Gaussian smearing of 0.2 eV. Each energy had a search for lower electronic states. rev-vdW-DF2's also tested for a magnet, and the other methods have spin only where it found one. In a bond or a structure the slab's atoms are marked (s) and the layer's (l), and z is from the slab's highest atom under the layer alone. Atoms count as bonded within 1.22 times the sum of their covalent radii plus 0.1 Å, and hollows of different stacking aren't told apart. Wavenumbers are with the slab held still, so by the reduced mass the stretch of a bond to one of its atoms is too low, by up to about half where that atom is much the lighter. The layer is held still too, so the stretch of a heavy atom's bond to one of its light atoms can be several times too low. The layer's copies are spectators, and whatever the equation names is added to them. Every structure has that same count, which stay whole on the slab but are arranged anew, and its energy is taken against the layer alone, as its own search arranged it, which needn't be the lowest way. What is added can squeeze the spectators into the rest of a small cell, which can cost more than on a wide face at this coverage. Only a metal atom that is added, bare or in a complex, may bond to spectators, and not if one of its ligands is their like. Any other bond to one counts as another species, and so as another step. Whether such a layer would form, or last at a process's temperature, isn't tested here. Each reactant and product is at its lowest found, in a cell of its own with the whole layer. But Ir(CH2CHCH2)3* was sought by landing the free molecule, so a lower form may lie behind a barrier. A path may pass through such a form, and the values still count from the given one.", "the_layer_alone_in_rev-vdW-DF2": {"copies_by_their_bonds": {"O to 3 Ir": 12}}, "search": "The learned potential PET-MAD began 18 scans and 40 guesses with the bonds half made, tried tops in 64 further arrangements of the spectators, and refined the lowest. Another search began from a low pose of Ir(CH2CHCH2)3* that DFT had relaxed, and DFT also tried pulling that apart. DFT tried only the lowest few paths, and a lower one may exist. Moves between sites, of the spectators too, are taken to be faster than the step.", "known_errors": ["Against 15 barriers of small molecules on Ru, Rh, Ir and NiAl, derived from measurements (three are those of functionals that match molecular beams, one of them RPBE), the mean absolute error was 0.41 eV (46% of the mean size) in rev-vdW-DF2, 0.50 (55%) in r²SCAN+rVV10, 0.35 (39%) in optB88-vdW and 0.16 (18%) in RPBE. On average rev-vdW-DF2 put the 7 from the gas 0.56 eV (77%) too low, the 5 splittings on the surface 0.29 eV (31%) too low and the 3 recombinations 0.28 eV (22%) too high. In rev-vdW-DF2, 29 differences between them of over 0.2 eV (0.87 on average) were 58% off, and 86% had the right sign. So rev-vdW-DF2 missed our pass mark (0.2 eV and 25%, with differences under 50% off and 85% right in sign). RPBE met it. Trends between faces are barely tested. No measured case had a halogen, a precursor or a large ligand, or was on Mo or a silicide.", "In all 26 whole reactions that were checked against tabulated enthalpies (of metal halides, carbonyls and RuO₄), all four methods put the way from the gaseous precursor to the film too far uphill, by a mean 1.6 to 1.9 eV a molecule (47% to 57% of the mean size). Their spread doesn't show this error, and how it's shared among the steps is unknown.", "That check is of clean faces. Among spectators only two values were checked, water's binding among O on Ru and CO's barrier to burning among O on Rh (with 0.44 of a layer, against the measured 0.5), and the mean absolute error was 0.18 eV (20% of the mean size) in rev-vdW-DF2, 0.33 (37%) in r²SCAN+rVV10, 0.18 (21%) in optB88-vdW and 0.27 (30%) in RPBE. These are too few for a pass.", "A lower arrangement may exist. A fragment that is no step's reactant has seldom had such a start.", "Of 161 random states and tops on covered faces, a search twice as long from another seed found one lower by over 0.1 eV for 29 (18%), by 1.12 eV at most, and only a higher one for 25. It found one for 1 of the 2 that had none.", "In 14 random cases with no spin in the narrower cells, VASP's r²SCAN+rVV10 gave the saddles' heights over their two ends within 0.008 eV of this program's on average (1.0% of their mean size), and 0.04 eV at worst."], "outcome": "The top is a saddle that was converged on DFT's forces, with a negative curvature along its mode. DFT relaxations from its two sides gave the structures before and after it. Those could stop at 0.05 eV/Å, so either may be a shelf and no true minimum.", "top_above_the_reactants_eV": {"covered": {"rev-vdW-DF2": 0.77, "r²SCAN+rVV10": 0.67, "optB88-vdW": 0.89, "RPBE": 1.0, "range": "0.33 eV, 40% of their mean size (0.22 eV without RPBE)"}, "clean": {"rev-vdW-DF2": 0.48, "r²SCAN+rVV10": 0.42, "optB88-vdW": 0.5, "RPBE": 0.49}}, "top_above_the_free_molecule_eV": {"covered": {"rev-vdW-DF2": -0.52, "r²SCAN+rVV10": -0.95, "optB88-vdW": -0.57, "RPBE": 1.27, "range": "2.22 eV, 268% of their mean size (0.43 eV without RPBE)", "signs": "differ, but only by RPBE's"}, "clean": {"rev-vdW-DF2": -1.0, "r²SCAN+rVV10": -1.38, "optB88-vdW": -1.03, "RPBE": 0.55}}, "rise_of_the_top_from_the_clean_face_eV": {"rev-vdW-DF2": 0.48, "r²SCAN+rVV10": 0.43, "optB88-vdW": 0.46, "RPBE": 0.72, "range": "0.29 eV, 56% of their mean size (0.05 eV without RPBE)", "signs": "agree"}, "rates": {"about": "By transition-state theory, at kT/h over the highest in free energy of the top and the two sides, with no tunnelling, diffusion or count of equivalent paths. Where two fragments meet, a constant is per site, and is to be multiplied by both coverages. The adsorbate's atoms vibrate harmonically on a rigid slab, with imaginary modes and those under 50 cm⁻¹ raised to that, which understates the entropy of what is loosely bound. They leave out the layer's own vibrations and the entropy of its arrangements. The products apart have no energy here, so no rise to them is counted.", "°C": [200, 300, 400], "forward": {"rev-vdW-DF2_zero_point_change_to_the_top_eV": -0.2, "rev-vdW-DF2_prefactor_over_the_top_at_300_°C_per_s": "9.8e+12", "log10_rate_constant_per_s": {"rev-vdW-DF2": [6.9, 8.0, 8.8], "r²SCAN+rVV10": [8.0, 8.9, 9.6], "optB88-vdW": [5.6, 7.0, 7.9], "RPBE": [4.4, 6.0, 7.1], "range": [3.6, 2.9, 2.5], "range_without_RPBE": [2.4, 1.9, 1.7]}}, "from_the_gas": {"about": "Of an ideal gas that is trapped at every collision, and then either leaves or takes this step, on 15 sites a nm². It assumes a free way to where the path begins, which may be a ready hole in the layer, so the real chance may be orders of magnitude lower.", "collisions_per_site_and_s_at_10_Pa": [4500.0, 4100.0, 3800.0], "log10_chance_per_collision_if_the_way_in_is_free": {"rev-vdW-DF2": [0.0, -0.1, -0.3], "r²SCAN+rVV10": [0.0, 0.0, 0.0], "optB88-vdW": [0.0, 0.0, -0.2], "RPBE": [-17.3, -15.0, -13.4], "range": [17.3, 15.0, 13.4], "range_without_RPBE": [0.0, 0.1, 0.3]}}}, "in_rev-vdW-DF2": {"apart": {"Ir(CH2CHCH2)3*": "C to 1 Ir"}, "along_the_path": {"before": {"eV_against_the_top_on_the_structures_mesh": -0.35, "parting_C21–H22_Å": 1.15, "bonded": "C to 1 Ir (×2)"}, "top": {"eV_against_the_top_on_the_structures_mesh": 0.0, "parting_C21–H22_Å": 1.7, "bonded": "C to 1 Ir (×2); H to 1 Ir"}, "after": {"eV_against_the_top_on_the_structures_mesh": -0.13, "parting_C21–H22_Å": 2.26, "bonded": "C to 1 Ir (×2); H to 1 Ir"}}, "at_the_top": {"bonds_to_the_slab_Å": {"C18–Ir(s)": [2.15], "H22–Ir(s)": [1.67], "C23–Ir(s)": [2.13]}, "own_bonds_Å": {"Ir1–C2": 2.29, "Ir1–C5": 2.2, "C2–C5": 1.4, "Ir1–C7": 2.16, "C5–C7": 1.43, "Ir1–C10": 2.09, "Ir1–C13": 2.15, "C10–C13": 1.45, "Ir1–C15": 2.23, "C13–C15": 1.41, "Ir1–C21": 2.02, "C18–C21": 1.47, "C21–C23": 1.47}, "bader_charge_e": 0.33, "bader_charges_e": {"Ir1": 0.61, "C2": -0.12, "C5": -0.05, "C7": -0.16, "C10": -0.06, "C13": -0.06, "C15": -0.09, "C18": -0.15, "C21": -0.15, "C23": -0.12}, "work_function_eV": {"the_layer_alone": 6.26, "with_it": 4.61}, "wavenumbers_cm-1": "409i 20 32 36 47 65 87 111 140 190 197 241 271 286 317 351 382 404 442 466 476 522 536 575 652 686 720 733 763 783 791 815 881 894 907 909 924 939 960 973 983 993 998 1014 1023 1049 1157 1168 1183 1205 1217 1219 1369 1376 1380 1395 1437 1448 1478 1487 1576 2887 2911 2960 2979 2995 3007 3026 3043 3062 3079 3098 3109 3114 3131", "to_the_nearest_spectators_Å": ["H19–O(l) 2.38", "H24–O(l) 2.39", "H20–O(l) 2.40"], "structure_Å": "Ir1 0.00 0.00 4.14; C2 1.51 0.81 5.66; H3 1.50 1.87 5.42; H4 1.42 0.55 6.71; C5 2.10 -0.11 4.77; H6 2.41 -1.10 5.12; C7 2.01 0.14 3.37; H8 2.11 1.17 3.00; H9 2.36 -0.63 2.68; C10 -0.54 -1.73 5.18; H11 -0.56 -2.65 4.58; H12 0.03 -1.81 6.11; C13 -1.70 -0.87 5.13; H14 -2.56 -1.12 4.50; C15 -1.55 0.41 5.70; H16 -2.29 1.18 5.47; H17 -1.00 0.54 6.63; C18 -1.11 1.40 2.08; H19 -2.05 1.89 2.40; H20 -0.24 1.98 2.45; C21 -1.12 -0.02 2.47; H22 0.11 -0.76 1.58; C23 -2.29 -0.82 2.06; H24 -2.27 -1.85 2.43; H25 -3.21 -0.31 2.39; Ir(s) -1.11 1.51 -0.07; Ir(s) 0.27 -0.85 -0.08; Ir(s) -2.47 -0.84 -0.06; O(l) -3.75 3.10 1.25; O(l) -2.40 -3.92 1.25; O(l) 1.57 3.00 1.24"}}, "notes": ["Ir(CH2CHCH2)3* is bound differently on the clean face (C to 1 Ir (×2)), so the two faces' values are of unlike states.", "The two faces' tops are bound in unlike ways, so their difference includes a change of path.", "In RPBE the reactant lies above the free molecule at this structure, so barriers and rates from that state mean little there."], "doubts": ["The barrier to getting through the layer from the gas has no estimate here, and may be what limits this step."], "run_times": ["a search for a fragment's layers with the learned potential PET-MAD (179 atoms): 2,130 s on 16 vCPUs (AMD EPYC).", "anneals by molecular dynamics, and relaxations with a learned potential, and not DFT (162 atoms): 146 s on one shared H100.", "relaxations with a learned potential, and not DFT (162 atoms): 1 s on one shared H100.", "rev-vdW-DF2 relaxation of a slab in our DFT code, 4 runs (162 atoms): 179 to 242 s each on 16 vCPUs (AMD EPYC).", "a run of our DFT code that needed more memory, 3 runs (162 to 187 atoms): 199 to 605 s each on 16 vCPUs (AMD EPYC, Intel Xeon).", "rev-vdW-DF2 single point on a slab in our DFT code, with a search for lower electronic states, 2 runs (162 atoms): 723 to 805 s each on 32 vCPUs (AMD EPYC, Intel Xeon).", "a search for a fragment's poses with the learned potential PET-MAD (175 atoms): 2,022 s on 16 vCPUs (AMD EPYC).", "a search for a step's saddles with the learned potential PET-MAD, 3 runs (175 to 187 atoms): 2,609 to 3,866 s each on 16 vCPUs (AMD EPYC).", "a search for a fragment's poses among spectators with the learned potential PET-MAD (187 atoms): 929 s on 16 vCPUs (Intel Xeon).", "rev-vdW-DF2 search for a saddle and its ends in our DFT code, with the learned potential PET-MAD choosing the steps, 3 runs (187 atoms): 2,060 to 7,527 s each on 16 vCPUs (AMD EPYC, Intel Xeon).", "r²SCAN+rVV10 single point on a slab in our DFT code, with a search for lower electronic states, 2 runs (162 to 187 atoms): 968 to 1,032 s each on 16 vCPUs (AMD EPYC).", "optB88-vdW single point on a slab in our DFT code, with a search for lower electronic states, 2 runs (162 to 187 atoms): 267 to 362 s each on 16 vCPUs (AMD EPYC).", "RPBE single point on a slab in our DFT code, with a search for lower electronic states, 2 runs (162 to 187 atoms): 201 to 320 s each on 16 vCPUs (AMD EPYC).", "rev-vdW-DF2 single point on a slab in our DFT code, with a search for lower electronic states (162 atoms): 91 s on 16 vCPUs (AMD EPYC).", "a run of our DFT code that needed more memory (187 atoms): 1,301 s on 32 vCPUs (AMD EPYC).", "rev-vdW-DF2 single point on a slab in our DFT code, with a search for lower electronic states (187 atoms): 1,848 s on 60 vCPUs (Intel Xeon).", "rev-vdW-DF2 force constants of an adsorbate by finite differences in our DFT code, 5 runs (187 atoms): 2,024 to 5,872 s each on 16 vCPUs (AMD EPYC, Intel Xeon)."]}